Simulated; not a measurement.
{"formula": "TmIrSn", "space_group": "P-62m", "property": "a calculation that gave no result", "of": {"calculation": "a search for hops in a learned potential", "settings": {"ion": "Ir", "by": "vacancy"}}, "method": {"name": "a search for hops in a learned potential, for the crystal as relaxed in r²SCAN", "program": "UPET 0.3.1, and our DFT code"}, "notes": ["The remaining notes are on the crystal's structure and ground state.", "Tm is calculated as trivalent, with its 4f electrons held in the core, so their moment and levels are left out. Its PAW file is pslibrary's, regenerated with an added f projector that was set by agreement with VASP.", "The ground state's values with spin–orbit coupling are our DFT code's without it, plus the changes that VASP finds in r²SCAN, since our DFT code can't add it with our PAW files that hold 4f electrons in the core."], "caution": "The crystal's structure or ground state is in some doubt; see the notes after the results.", "structure": {"cell": {"a": 7.446, "c": 3.827}, "sites": [["Tm", "3f", 0.4037, 0, 0], ["Ir", "1a", 0, 0, 0], ["Ir", "2d", "1/3", "2/3", 0.5], ["Sn", "3g", 0.737, 0, 0.5]], "relaxed_in": "r²SCAN", "starting_structure": "a calculated one from the Materials Project"}, "ground_state": {"method": "r²SCAN", "program": "our DFT code", "energy_above_hull_meV_per_atom": 0, "magnetic_order_without_4f_moments": "none"}, "notes_on_the_results": {"notes": ["No barrier is given for Ir by vacancies, since the lowest path that was found between Ir's own sites needs a hop of 3.83 Å, while Sn's lie 2.74 Å from them, so that a cycle of jumps through those, which isn't tried, may be lower. So DFT had no sound path to calculate. The search ran in the learned potential PET-OMat, in a supercell of 54 atoms that repeats every 10.7 Å, with the crystal's lattice held. The vacancy and its saddles were then relaxed again in a cell of 324 atoms (17.0 Å), whose energies are given. The vacancy is lowest at Ir2. It is 0.29 eV higher at Ir1. Energies are counted from the vacancy's lowest form. The vacancy's lowest hops are one from Ir2 to Ir2, of 3.83 Å along c, with its saddle at 2.68 eV; one from Ir2 to Ir2, of 4.30 Å along ⟨1 −1 0⟩, at 3.34 eV; one from Ir2 to Ir1, of 4.71 Å, at 4.20 eV; one from Ir1 to Ir1, of 3.83 Å along c, at 4.55 eV. Of 5 candidate hops, 4 were followed to a saddle. As the potential relaxes them, without DFT, the hops that it followed to a saddle cross the crystal along c at 2.68 eV, which fails a check and may be far off. That figure doesn't count as a value. Every barrier, place, length and energy here, but the perfect crystal's, comes from structures that the learned potential relaxed and DFT didn't. Within one search, any second potential only recalculates the energies, with no atom moved, and its figures aren't given here.", "The remaining notes are on the crystal's structure and ground state.", "Learned potentials relaxed some other structures of this formula and put them higher, and DFT didn't calculate them, so one may still be lower."]}, "run_times": {"this_calculation": ["The learned potential PET-OMat, relaxations and nudged elastic bands for a vacancy's hops, then single points of the smaller cell in MACE-MPA-0 (53 atoms, at least 4 paths, minima and saddles relaxed again with 323 atoms): 2.4 min on 16 vCPUs (AMD EPYC)."]}}